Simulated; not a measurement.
{"formula": "SrBi2Ta2O9", "space_group": "Aea2", "property": "orbital make-up of the electronic states", "method": {"name": "r²SCAN, with Löwdin's projections of the states", "program": "our DFT code", "known_error": "In our tests on 61 crystals, our DFT code and VASP agreed within 0.05 eV on a centre and 1 point on a share nine times in ten, but another choice of orbitals often changes a share by 10 to 60% of itself, and typically moves a centre by 0.1 eV, or by 0.3 for an early metal's d and 0.7 for a metal's p."}, "notes": ["Our DFT code projects the states on free atoms' orbitals, made orthogonal by Löwdin's method, and our own script averages over energy, so counts and shares are approximate.", "A shell's centre is the mean energy of the middle 80% of its filled states, over all its element's atoms, and its marks are the means around their 10% and 90% points. Its count includes its share of the bonds, so a formally empty shell has one too.", "What a shell has below the lowest energy that is counted, as in the 2s bands of N, O and F, is left out, so its count can be short.", "Energies are from the valence-band top, and states are counted down to −12 eV, or −17 for Bi 6s. A shell may have gaps between its marks, so its centre is a mean and needn't be a level. Weight in a distant band can pull a mark far out, and the centre too.", "The shares of the highest filled and the lowest empty state are means over any states that are degenerate with them. Those within 0.3 eV can differ, since a flatter band nearby can outweigh that state.", "The rest of the states lies in shells that aren't named, such as most elements' outer s, or in no orbital, as between the atoms. Most metals' empty p shells aren't projected on, so their neighbours' counts and shares take in part of that weight.", "The empty d shell of Sr is projected on for the shares, and not for the counts.", "The d shell of Sr is wide enough to take in part of the neighbours' states, so its weight in the filled states can be too high.", "These states are calculated without spin–orbit coupling, which would split Bi 6p and Ta 5d."], "values": {"filled_shells": {"Bi 6s": {"electrons_per_atom": 1.7, "centre_eV": -7.93, "lower_mark_eV": -9.7, "upper_mark_eV": -0.9}, "Bi 6p": {"electrons_per_atom": 1.3, "centre_eV": -3.18, "lower_mark_eV": -4.7, "upper_mark_eV": -1.0}, "Ta 5d": {"electrons_per_atom": 2.3, "centre_eV": -3.79, "lower_mark_eV": -5.3, "upper_mark_eV": -2.0}, "O 2p": {"electrons_per_atom": 5.0, "centre_eV": -2.31, "lower_mark_eV": -4.7, "upper_mark_eV": -0.6}}, "shares_within_0.3_eV_of_the_valence_band_top_percent": {"O 2p": 89, "Bi 6s": 5, "Bi 6p": 3, "the rest": 1}, "shares_within_0.3_eV_of_the_conduction_band_bottom_percent": {"Ta 5d": 93, "O 2p": 5, "Sr 4d": 2, "the rest": 1}, "shares_of_the_highest_filled_state_percent": {"O 2p": 90, "Bi 6s": 5, "Bi 6p": 2, "Sr 4d": 1, "the rest": 1}, "shares_of_the_lowest_empty_state_percent": {"Ta 5d": 94, "Sr 4d": 3, "O 2p": 2}}, "structure": {"cell": {"a": 5.554, "b": 25.159, "c": 5.585}, "sites": [["Sr", "4a", 0, 0, 0], ["Bi", "8b", 0.0064, 0.2003, 0.1081], ["Ta", "8b", 0.0004, 0.0833, 0.5016], ["O", "4a", 0, 0, 0.4866], ["O", "8b", 0.0113, 0.158, 0.477], ["O", "8b", 0.2385, 0.424, 0.7305], ["O", "8b", 0.2406, 0.0744, 0.7507], ["O", "8b", 0.2455, 0.2501, 0.8035]], "relaxed_in": "r²SCAN", "starting_structure": "a calculated one from the Alexandria database"}, "ground_state": {"method": "r²SCAN", "program": "our DFT code", "energy_above_hull_meV_per_atom": 5, "magnetic_order": "none"}, "notes_on_the_results": {"notes": ["The remaining notes are on the crystal's structure and ground state.", "The crystal lies 5 meV per atom above another structure of this formula, a measured one (COD 1525918) in space group Cmc2_1.", "Without spin–orbit coupling, a wide gap in r²SCAN of an oxide of Bi is typically within about 10% of the measured edge of absorption."]}, "run_times": {"this_property": ["Our DFT code, r²SCAN single point with density of states, 2 runs (28 atoms, 5×5×5 k-mesh, 10×10×10 k-mesh for the density of states): 1.7 to 2.2 min each on 16 vCPUs (AMD EPYC).", "Of these, the runs added for the analysis of the shells (methods run: r²SCAN) used 27 vCPU-minutes.", "Of these, the runs added for the analysis of the band edges (methods run: r²SCAN) used 35 vCPU-minutes.", "A calculation may also rest on runs that weren't added for it."]}}